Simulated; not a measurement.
{"formula": "Co2ClF3", "space_group": "C2/m", "property": "effective masses", "method": {"name": "r²SCAN+U+rVV10 without spin–orbit coupling or phonons, as the bare bands' conductivity masses, averaged over each edge's carriers at 300 K", "program": "The DFT code and BoltzTraP2 26.3.1"}, "notes": ["The layers lie in the bc plane.", "A carrier's mass is the harmonic mean over directions.", "The distance to the next band is the least at one k-point, among the states within 0.1 eV of the edge.", "The moments are held in their order, which a real crystal may have lost at 300 K. Another order, even of nearly the same energy, can halve or double a heavy mass.", "Values are capped at 50 mₑ. A heavier mass is only rough, and the interpolation's noise can make it far too light.", "These masses can depend strongly on the U, and with the same U two codes differed by a quarter in one of our tests. Real carriers in such a crystal may hop as small polarons, which are left out.", "Coordinates of k are in the reciprocal axes of the conventional cell.", "The remaining notes are on the crystal's structure and ground state.", "In our tests on five chlorides and bromides, the gap in r²SCAN with a U was up to 1.5 eV too narrow. We have tested no fluoride, whose gap may be several eV too narrow.", "r²SCAN+U+rVV10 can choose the wrong magnetic order, or give one to a crystal that really has none."], "caution": "Some of these results are doubtful; see the notes after them.", "structure": {"cell": {"a": 11.458, "b": 3.267, "c": 11.004, "beta": 115.79}, "sites": [["Co", "4i", 0.2327, 0, 0.3693], ["Co", "4i", 0.2655, 0, 0.8837], ["Cl", "4i", 0.4129, 0, 0.781], ["F", "4i", 0.1588, 0, 0.9907], ["F", "4i", 0.1697, 0, 0.518], ["F", "4i", 0.3189, 0, 0.2421]], "relaxed_in": "r²SCAN+U+rVV10 (U = 2.3 eV on Co)", "starting_structure": "a calculated one from the Alexandria database"}, "values": {"electron_mass_mₑ": 42, "electron_masses_by_direction_mₑ": {"along b": 15, "along [101]": "over 50", "at 3° from [10−1]": "over 50"}, "electron_mass_within_layers_mₑ": 29, "electron_density_of_states_mass_mₑ": 28, "effective_density_of_conduction_states_at_300_K_per_cm3": 3.7e+21, "conduction_bottom_at": "near k = (0, 0.51, 0)", "distance_to_the_next_conduction_band_of_its_spin_eV": 0.0, "hole_mass_mₑ": 1.7, "hole_masses_by_direction_mₑ": {"along b": 0.56, "along a": "over 50", "normal to the ab plane": "over 50"}, "hole_mass_within_layers_mₑ": 1.1, "hole_density_of_states_mass_mₑ": 7.5, "effective_density_of_valence_states_at_300_K_per_cm3": 5.2e+20, "valence_top_at": "zone-boundary point k = (1, 0, −0.5)", "distance_to_the_next_valence_band_of_its_spin_eV": 0.17}, "ground_state": {"method": "r²SCAN+U+rVV10", "program": "dft", "energy_above_hull_meV_per_atom": 90, "magnetic_order": "antiferromagnetic"}, "notes_on_the_results": {"notes": ["Electrons, whose edge lies at a point near k = (0, 0.51, 0): 14.9 mₑ along b, 370 along [101] and 590 at 3° from [10−1], with a harmonic mean of 41.9. Within the layers the mass runs from 14.9 mₑ along b to 520 along c, with a harmonic mean of 28.9, or 22.9 with the heavier counted as 50. Their density-of-states mass, with all bands and valleys, is 28.0 mₑ. At the edge's own wavevector, the next band of its spin lies 0.03 eV higher. Among the states within 0.1 eV of the edge, that vertical distance falls to zero.", "Holes, whose edge lies at the zone-boundary point k = (1, 0, −0.5): 0.56 mₑ along b, 730 along a and 10000 normal to the ab plane, with a harmonic mean of 1.69. Within the layers the mass runs from 0.56 mₑ along b to 2900 along c, with a harmonic mean of 1.13, or 1.11 with the heavier counted as 50. Their density-of-states mass, with all bands and valleys, is 7.53 mₑ. At the edge's own wavevector, the next band of its spin lies 0.24 eV lower. Among the states within 0.1 eV of the edge, that vertical distance falls to about 0.17 eV."], "on_the_method": {"known_error": "We have no test on magnets or on bands as narrow as its electrons', whose masses depend strongly on the functional and the U, and whose real carriers often hop as small polarons."}}, "run_times": {"this_property": ["r²SCAN+U+rVV10 single point with band energies, 6 runs (12 atoms, 240 k-points, spin-polarised): from 8 s (bands at 2 k-points) to 77 s (bands at 320 k-points) on 16 vCPUs, summing to 4.9 min.", "BoltzTraP2, band interpolation and Boltzmann transport (12 atoms, 8 bands, 582 irreducible k-points): 8 s on 4 vCPUs (AMD EPYC).", "Together these used 79 vCPU-minutes."]}}